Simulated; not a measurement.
{"material": "Pt on diamond(111)", "family": "contacts to diamond", "design": {"semiconductor": "diamond", "face": "(111)", "contact": "Pt", "termination": null}, "name": "Pt on diamond(111)", "semiconductor": "diamond", "semiconductor_face": "(111)", "contact": "Pt", "contact_structure": "fcc", "contact_space_group": "Fm-3m", "spin": "none, so any magnetic order is left out", "terminating_element": null, "segregated_element": null, "method": "Periodic cells of alternating semiconductor and contact, each with two interfaces and its own orientation of the contact, which takes the strain. The learned potential PET-MAD chose each cell's endings and arrangement. Our DFT code then relaxed all but the semiconductor's middle in r²SCAN (PAW, 480 eV). A barrier joins r²SCAN's Fermi level to the bulk's HSE06 band edges through the electrostatic potential in that middle, with spin–orbit coupling in the valence edge. It and the interface energy are means of the cell's two interfaces. The interface energy is against the bulk semiconductor and the strained contact, whose strain energy is the learned potential's, at the chemical potentials given, which are in the middle of any range that is left free, and against the pure element for any added atoms. That with no reservoir has each cell at the potentials that favour it least, of those that the two crystals allow. A relaxation has settled once its forces are under 0.12 eV/Å and the next step promises under 0.03 eV, or once they are under 0.35 eV/Å and two steps have gained under 0.03 eV.", "check_against_measurements": {"summary": "This method failed its comparison with measurements on such contacts. Against published hole barriers of 38 contacts on bare or terminated diamond, it was 0.62 eV off (root mean square), and 0.31 eV too high on average. The difference between two contacts or terminations was 0.66 eV off, which ties with the 0.67 eV of predicting none. Compounds and interface energies are unchecked. That comparison came before terminated faces were made to keep their order, and a rerun of most of those cases was no better. The calculated gap is 5.30 eV, against a measured 5.47 (as quoted by Baumann and Nemanich, Journal of Applied Physics 83, 2072, 1998). So these values are this method's, and aren't known to be a real contact's.", "properties": {}}, "notes": ["every interface is clean and at 0 K; the search lets the outer 3 to 4 Å of each crystal mix, which for a reactive metal can take up most or all of the contact, as that may be only 11 Å thick", "the search is short and can miss the lowest arrangement, and the barriers have no image lowering or band bending", "the k-mesh is shifted to leave out the zone's centre, so states at a band's very edge aren't sampled; a negative barrier means that the Fermi level lies in the band, and its size is rough", "VASP supplied the band edges' small steps from the k-mesh to the true extrema, and the spin–orbit shift"], "caution": "Some of these results are doubtful; see the notes after them.", "electron_barrier_eV": 4.37, "hole_barrier_eV": 0.93, "hse06_band_gap_eV": 5.3, "interface_energy_J_per_m2": 2.94, "interface_energy_with_no_reservoir_J_per_m2": 2.94, "values_are": "means over the cells", "cells_without_a_result": 0, "barrier_standard_error_eV": 0.08, "barrier_standard_error_is": "from the 0.14 eV by which such a contact's cells usually scatter", "chemical_potentials_against_the_elements_eV": {"C": 0.0, "Pt": 0.0}, "cells": [{"contact_face": "(111)", "contact_strains_percent": [2.5, 2.5], "area_angstrom2": 49.4, "formula": "C165Pt42", "electron_barrier_eV": 4.36, "hole_barrier_eV": 0.94, "interface_energy_J_per_m2": 2.99, "k_mesh": [4, 4, 1], "largest_force_eV_per_angstrom": 0.369, "relaxation_settled": false, "thickest_mixed_layer_angstrom": 0.0, "contact_atoms": 42, "contact_atoms_over_3.6_angstrom_from_the_semiconductors": 21, "structure_from_the_learned_potential": {"lattice_angstrom": [[7.553, 0.0, 0.0], [-3.777, 6.541, 0.0], [-2.013, -2.442, 32.446]], "species": ["Pt", "Pt", "Pt", "Pt", "Pt", "Pt", "Pt", "Pt", "Pt", "Pt", "Pt", "Pt", "Pt", "Pt", "C", "C", "C", "C", "C", "C", "C", "C", "C", "C", "C", "C", "C", "C", "C", "C", "C", "C", "C", "C", "C", "C", "C", "C", "C", "C", "C", "C", "C", "C", "C", "C", "C", "C", "C", "C", "C", "C", "C", "C", "C", "C", "C", "C", "C", "C", "C", "C", "C", "C", "C", "C", "C", "C", "C", "C", "C", "C", "C", "C", "C", "C", "C", "C", "C", "C", "C", "C", "C", "C", "C", "C", "C", "C", "C", "C", "C", "C", "C", "C", "C", "C", "C", "C", "C", "C", "C", "C", "C", "C", "C", "C", "C", "C", "C", "C", "C", "C", "C", "C", "C", "C", "C", "C", "C", "C", "C", "C", "C", "C", "C", "C", "C", "C", "C", "C", "C", "C", "C", "C", "C", "C", "C", "C", "C", "C", "C", "C", "C", "C", "C", "C", "C", "C", "C", "C", "C", "C", "C", "C", "C", "C", "C", "C", "C", "C", "C", "C", "C", "C", "C", "C", "C", "C", "C", "C", "C", "C", "C", "C", "C", "C", "C", "C", "C", "Pt", "Pt", "Pt", "Pt", "Pt", "Pt", "Pt", "Pt", "Pt", "Pt", "Pt", "Pt", "Pt", "Pt", "Pt", "Pt", "Pt", "Pt", "Pt", "Pt", "Pt", "Pt", "Pt", "Pt", "Pt", "Pt", "Pt", "Pt"], "cartesian_positions_angstrom": [[4.126, 3.437, -12.909], [-2.808, 6.22, -12.899], [1.423, 2.549, -12.894], [2.026, 5.4, -12.893], [-0.695, 4.313, -12.876], [3.579, 0.66, -12.747], [6.323, 1.527, -12.728], [3.676, 5.122, -10.628], [2.873, 2.58, -10.606], [-1.261, 5.636, -10.58], [0.712, 1.114, -10.583], [1.064, 4.491, -10.566], [5.573, 3.072, -10.549], [4.893, 0.61, -10.392], [-0.054, 2.88, -9.937], [3.765, 5.081, -8.511], [1.213, 0.744, -8.506], [2.559, 2.874, -8.503], [1.244, 5.021, -8.485], [-1.255, 5.135, -8.469], [5.084, 2.926, -8.454], [6.238, 0.708, -8.442], [3.836, 0.707, -8.454], [-0.01, 2.899, -8.439], [2.524, 1.435, -8.058], [2.497, 5.787, -8.027], [3.796, 3.628, -8.017], [-2.534, 5.832, -8.023], [0.02, 5.803, -7.991], [1.286, 3.595, -7.972], [-0.028, 1.437, -7.973], [-1.253, 3.666, -7.954], [5.041, 1.459, -7.95], [3.792, 3.64, -6.432], [-2.526, 5.826, -6.435], [2.515, 5.802, -6.424], [1.274, 3.624, -6.415], [2.534, 1.441, -6.444], [0.007, 5.808, -6.42], [-1.25, 3.654, -6.405], [-0.011, 1.444, -6.416], [5.045, 1.467, -6.396], [2.518, -0.002, -5.927], [5.041, 4.375, -5.909], [7.548, -0.003, -5.913], [3.781, 2.186, -5.914], [5.038, -0.003, -5.91], [1.268, 2.171, -5.924], [2.531, 4.35, -5.915], [-1.251, 2.19, -5.898], [0.014, 4.361, -5.909], [-2.512, 4.369, -4.365], [2.523, 0.011, -4.377], [3.778, 6.544, -4.371], [1.264, 2.176, -4.376], [3.776, 2.19, -4.371], [1.264, 6.545, -4.37], [-1.257, 2.181, -4.373], [2.519, 4.364, -4.375], [0.003, 4.364, -4.376], [5.043, 2.909, -3.855], [3.776, 5.089, -3.86], [6.297, 0.728, -3.853], [0.0, 2.909, -3.86], [-1.251, 5.097, -3.859], [1.262, 0.729, -3.857], [2.516, 2.913, -3.858], [1.26, 5.09, -3.858], [3.785, 0.734, -3.859], [5.036, 2.907, -2.313], [3.777, 5.088, -2.313], [6.294, 0.727, -2.313], [0.0, 2.907, -2.313], [-1.259, 5.088, -2.313], [1.259, 0.727, -2.313], [2.518, 2.907, -2.313], [1.259, 5.088, -2.313], [3.777, 0.727, -2.313], [-1.259, 3.634, -1.799], [-2.518, 5.814, -1.799], [0.0, 1.454, -1.799], [1.259, 3.634, -1.799], [0.0, 5.814, -1.799], [2.518, 1.454, -1.799], [3.777, 3.634, -1.799], [2.518, 5.814, -1.799], [5.036, 1.454, -1.799], [-1.259, 3.634, -0.257], [-2.518, 5.814, -0.257], [0.0, 1.454, -0.257], [1.259, 3.634, -0.257], [0.0, 5.814, -0.257], [2.518, 1.454, -0.257], [3.777, 3.634, -0.257], [2.518, 5.814, -0.257], [5.036, 1.454, -0.257], [0.0, 4.361, 0.257], [-1.259, 6.541, 0.257], [1.259, 2.18, 0.257], [2.518, 4.361, 0.257], [1.259, 6.541, 0.257], [3.777, 2.18, 0.257], [5.036, 4.361, 0.257], [0.0, 0.0, 0.257], [-1.259, 2.18, 0.257], [0.0, 4.361, 1.799], [-1.259, 6.541, 1.799], [1.259, 2.18, 1.799], [2.518, 4.361, 1.799], [1.259, 6.541, 1.799], [3.777, 2.18, 1.799], [5.036, 4.361, 1.799], [0.0, 0.0, 1.799], [-1.259, 2.18, 1.799], [1.259, 5.088, 2.313], [3.777, 0.727, 2.313], [2.518, 2.907, 2.313], [3.777, 5.088, 2.313], [6.294, 0.727, 2.313], [5.036, 2.907, 2.313], [-1.259, 5.088, 2.313], [1.259, 0.727, 2.313], [0.0, 2.907, 2.313], [1.257, 5.089, 3.855], [3.777, 0.721, 3.856], [2.519, 2.905, 3.857], [3.776, 5.084, 3.856], [6.292, 0.728, 3.859], [5.034, 2.901, 3.856], [-1.258, 5.088, 3.864], [1.255, 0.723, 3.856], [0.003, 2.906, 3.855], [5.033, 1.448, 4.367], [0.0, 5.81, 4.372], [2.516, 1.452, 4.367], [-1.26, 3.629, 4.366], [3.78, 3.634, 4.371], [-2.525, 5.812, 4.369], [0.001, 1.452, 4.371], [2.52, 5.81, 4.364], [1.26, 3.637, 4.375], [-0.012, 5.809, 5.904], [5.045, 1.446, 5.9], [2.521, 1.455, 5.905], [-1.262, 3.63, 5.909], [-2.522, 5.812, 5.916], [2.519, 5.807, 5.911], [-0.003, 1.446, 5.91], [3.782, 3.631, 5.916], [1.268, 3.63, 5.915], [-0.005, 4.359, 6.408], [2.506, 0.008, 6.406], [1.264, 2.177, 6.408], [1.25, 6.522, 6.402], [6.296, 2.169, 6.412], [3.796, 2.177, 6.406], [-2.513, 4.362, 6.428], [2.527, 4.353, 6.425], [3.77, 6.538, 6.427], [1.268, 2.184, 7.96], [-0.014, 4.37, 7.965], [6.292, 2.165, 7.964], [3.812, 2.184, 7.961], [2.496, 0.027, 7.96], [1.245, 6.503, 7.96], [-2.503, 4.385, 8.021], [2.529, 4.337, 8.009], [3.746, 6.54, 8.017], [0.001, 2.907, 8.443], [3.778, 0.725, 8.447], [2.561, 2.872, 8.463], [1.253, 5.029, 8.468], [-1.25, 5.146, 8.477], [1.215, 0.76, 8.464], [5.085, 2.925, 8.472], [6.237, 0.702, 8.48], [3.768, 5.084, 8.506], [-0.004, 2.911, 9.945], [3.776, 0.728, 9.947], [1.152, 4.477, 10.572], [0.778, 1.128, 10.567], [5.618, 3.126, 10.579], [2.972, 2.496, 10.577], [-1.13, 5.695, 10.588], [5.706, 0.54, 10.584], [3.774, 5.09, 10.64], [-0.004, 2.899, 12.8], [2.189, 0.983, 12.897], [4.794, 1.952, 12.904], [0.549, 5.744, 12.909], [2.649, 3.874, 12.921], [-2.176, 4.706, 12.932], [7.069, 0.116, 12.927], [6.469, 1.672, 15.106], [3.771, 0.698, 15.141], [-2.684, 6.3, 15.157], [4.279, 3.508, 15.154], [1.588, 2.579, 15.102], [2.164, 5.414, 15.15], [-0.538, 4.435, 15.136], [-1.643, 3.198, 17.362], [3.207, 2.234, 17.329], [0.509, 1.345, 17.322], [3.795, 5.06, 17.366], [1.09, 4.15, 17.344], [5.375, 0.386, 17.362], [-1.074, 5.966, 17.389]]}, "structure_relaxed_in_r2scan": {"lattice_angstrom": [[7.553, 0.0, 0.0], [-3.777, 6.541, 0.0], [-2.092, -2.505, 32.431]], "species": ["Pt", "Pt", "Pt", "Pt", "Pt", "Pt", "Pt", "Pt", "Pt", "Pt", "Pt", "Pt", "Pt", "Pt", "C", "C", "C", "C", "C", "C", "C", "C", "C", "C", "C", "C", "C", "C", "C", "C", "C", "C", "C", "C", "C", "C", "C", "C", "C", "C", "C", "C", "C", "C", "C", "C", "C", "C", "C", "C", "C", "C", "C", "C", "C", "C", "C", "C", "C", "C", "C", "C", "C", "C", "C", "C", "C", "C", "C", "C", "C", "C", "C", "C", "C", "C", "C", "C", "C", "C", "C", "C", "C", "C", "C", "C", "C", "C", "C", "C", "C", "C", "C", "C", "C", "C", "C", "C", "C", "C", "C", "C", "C", "C", "C", "C", "C", "C", "C", "C", "C", "C", "C", "C", "C", "C", "C", "C", "C", "C", "C", "C", "C", "C", "C", "C", "C", "C", "C", "C", "C", "C", "C", "C", "C", "C", "C", "C", "C", "C", "C", "C", "C", "C", "C", "C", "C", "C", "C", "C", "C", "C", "C", "C", "C", "C", "C", "C", "C", "C", "C", "C", "C", "C", "C", "C", "C", "C", "C", "C", "C", "C", "C", "C", "C", "C", "C", "C", "C", "Pt", "Pt", "Pt", "Pt", "Pt", "Pt", "Pt", "Pt", "Pt", "Pt", "Pt", "Pt", "Pt", "Pt", "Pt", "Pt", "Pt", "Pt", "Pt", "Pt", "Pt", "Pt", "Pt", "Pt", "Pt", "Pt", "Pt", "Pt"], "cartesian_positions_angstrom": [[4.161, 3.485, -12.893], [-2.771, 6.275, -12.896], [1.454, 2.581, -12.898], [2.046, 5.418, -12.896], [-0.685, 4.343, -12.881], [3.624, 0.698, -12.746], [6.348, 1.56, -12.758], [3.666, 5.107, -10.623], [2.843, 2.568, -10.578], [-1.273, 5.658, -10.575], [0.653, 1.117, -10.572], [1.045, 4.499, -10.572], [5.578, 3.077, -10.54], [4.91, 0.621, -10.357], [-0.047, 2.902, -9.907], [3.764, 5.095, -8.514], [1.204, 0.758, -8.496], [2.552, 2.877, -8.497], [1.24, 5.02, -8.474], [-1.258, 5.145, -8.482], [5.082, 2.936, -8.451], [6.225, 0.713, -8.444], [3.835, 0.72, -8.464], [-0.015, 2.911, -8.421], [2.521, 1.439, -8.042], [2.493, 5.794, -8.024], [3.79, 3.642, -8.019], [-2.538, 5.836, -8.023], [0.013, 5.812, -7.986], [1.272, 3.598, -7.967], [-0.042, 1.453, -7.968], [-1.252, 3.676, -7.956], [5.036, 1.475, -7.927], [3.788, 3.632, -6.432], [-2.524, 5.822, -6.438], [2.507, 5.804, -6.428], [1.274, 3.614, -6.417], [2.526, 1.441, -6.437], [0.004, 5.812, -6.417], [-1.257, 3.656, -6.412], [-0.018, 1.448, -6.412], [5.036, 1.472, -6.392], [2.516, -0.003, -5.922], [5.034, 4.371, -5.914], [7.545, -0.005, -5.92], [3.775, 2.184, -5.909], [5.033, 0.003, -5.915], [1.261, 2.165, -5.919], [2.526, 4.352, -5.918], [-1.261, 2.193, -5.899], [0.008, 4.36, -5.908], [-2.523, 4.368, -4.367], [2.515, 0.001, -4.369], [3.77, 6.54, -4.369], [1.255, 2.176, -4.369], [3.77, 2.184, -4.363], [1.255, 6.542, -4.372], [-1.262, 2.186, -4.361], [2.515, 4.364, -4.368], [0.001, 4.361, -4.365], [5.031, 2.914, -3.853], [3.772, 5.09, -3.855], [6.288, 0.727, -3.854], [-0.003, 2.907, -3.851], [-1.261, 5.089, -3.855], [1.254, 0.727, -3.857], [2.512, 2.91, -3.857], [1.255, 5.091, -3.854], [3.774, 0.729, -3.853], [5.036, 2.907, -2.313], [3.777, 5.088, -2.313], [6.294, 0.727, -2.313], [0.0, 2.907, -2.313], [-1.259, 5.088, -2.313], [1.259, 0.727, -2.313], [2.518, 2.907, -2.313], [1.259, 5.088, -2.313], [3.777, 0.727, -2.313], [-1.259, 3.634, -1.799], [-2.518, 5.814, -1.799], [0.0, 1.454, -1.799], [1.259, 3.634, -1.799], [0.0, 5.814, -1.799], [2.518, 1.454, -1.799], [3.777, 3.634, -1.799], [2.518, 5.814, -1.799], [5.036, 1.454, -1.799], [-1.259, 3.634, -0.257], [-2.518, 5.814, -0.257], [0.0, 1.454, -0.257], [1.259, 3.634, -0.257], [0.0, 5.814, -0.257], [2.518, 1.454, -0.257], [3.777, 3.634, -0.257], [2.518, 5.814, -0.257], [5.036, 1.454, -0.257], [0.0, 4.361, 0.257], [-1.259, 6.541, 0.257], [1.259, 2.18, 0.257], [2.518, 4.361, 0.257], [1.259, 6.541, 0.257], [3.777, 2.18, 0.257], [5.036, 4.361, 0.257], [0.0, 0.0, 0.257], [-1.259, 2.18, 0.257], [0.0, 4.361, 1.799], [-1.259, 6.541, 1.799], [1.259, 2.18, 1.799], [2.518, 4.361, 1.799], [1.259, 6.541, 1.799], [3.777, 2.18, 1.799], [5.036, 4.361, 1.799], [0.0, 0.0, 1.799], [-1.259, 2.18, 1.799], [1.259, 5.088, 2.313], [3.777, 0.727, 2.313], [2.518, 2.907, 2.313], [3.777, 5.088, 2.313], [6.294, 0.727, 2.313], [5.036, 2.907, 2.313], [-1.259, 5.088, 2.313], [1.259, 0.727, 2.313], [0.0, 2.907, 2.313], [1.261, 5.089, 3.855], [3.777, 0.729, 3.854], [2.518, 2.908, 3.851], [3.776, 5.085, 3.854], [6.294, 0.726, 3.854], [5.036, 2.902, 3.856], [-1.259, 5.084, 3.854], [1.261, 0.732, 3.854], [0.003, 2.909, 3.854], [5.038, 1.448, 4.372], [-0.004, 5.815, 4.363], [2.521, 1.46, 4.37], [-1.26, 3.63, 4.366], [3.778, 3.634, 4.37], [-2.521, 5.817, 4.361], [0.001, 1.454, 4.369], [2.521, 5.813, 4.371], [1.262, 3.637, 4.371], [-0.015, 5.81, 5.906], [5.046, 1.441, 5.914], [2.525, 1.46, 5.911], [-1.26, 3.637, 5.911], [-2.521, 5.812, 5.91], [2.524, 5.802, 5.919], [0.001, 1.446, 5.916], [3.782, 3.639, 5.92], [1.262, 3.634, 5.917], [-0.007, 4.362, 6.423], [2.5, 0.012, 6.421], [1.266, 2.183, 6.418], [1.254, 6.512, 6.411], [6.3, 2.176, 6.416], [3.801, 2.185, 6.417], [-2.513, 4.367, 6.438], [2.523, 4.352, 6.439], [3.774, 6.534, 6.435], [1.272, 2.188, 7.967], [-0.013, 4.369, 7.974], [6.292, 2.165, 7.964], [3.819, 2.185, 7.972], [2.492, 0.033, 7.976], [1.241, 6.504, 7.967], [-2.506, 4.386, 8.026], [2.53, 4.337, 8.026], [3.749, 6.544, 8.024], [0.001, 2.906, 8.435], [3.775, 0.728, 8.432], [2.568, 2.87, 8.48], [1.249, 5.028, 8.482], [-1.253, 5.149, 8.483], [1.209, 0.767, 8.482], [5.093, 2.93, 8.479], [6.235, 0.702, 8.479], [3.774, 5.09, 8.513], [0.004, 2.894, 9.93], [3.783, 0.727, 9.92], [1.154, 4.474, 10.606], [0.8, 1.132, 10.589], [5.642, 3.099, 10.584], [2.978, 2.499, 10.584], [-1.111, 5.682, 10.606], [5.71, 0.54, 10.574], [3.795, 5.085, 10.629], [-0.03, 2.927, 12.838], [2.158, 1.006, 12.926], [4.768, 1.968, 12.906], [0.519, 5.763, 12.922], [2.642, 3.885, 12.938], [-2.205, 4.741, 12.944], [7.031, 0.13, 12.934], [6.421, 1.683, 15.1], [3.729, 0.7, 15.154], [-2.731, 6.318, 15.167], [4.241, 3.509, 15.155], [1.546, 2.595, 15.11], [2.126, 5.418, 15.149], [-0.589, 4.448, 15.149], [-1.682, 3.174, 17.372], [3.153, 2.215, 17.32], [0.474, 1.338, 17.322], [3.76, 5.039, 17.355], [1.061, 4.153, 17.34], [5.342, 0.372, 17.342], [-1.131, 5.944, 17.394]]}}, {"contact_face": "(111)", "contact_strains_percent": [4.3, 4.3], "area_angstrom2": 22.0, "formula": "C58Pt21", "electron_barrier_eV": 4.44, "hole_barrier_eV": 0.86, "interface_energy_J_per_m2": 2.73, "k_mesh": [6, 6, 1], "largest_force_eV_per_angstrom": 0.168, "relaxation_settled": true, "thickest_mixed_layer_angstrom": 0.0, "contact_atoms": 21, "contact_atoms_over_3.6_angstrom_from_the_semiconductors": 9, "structure_from_the_learned_potential": {"lattice_angstrom": [[5.035, 0.0, 0.0], [-2.518, 4.361, 0.0], [0.422, 0.731, 30.344]], "species": ["Pt", "Pt", "Pt", "Pt", "Pt", "Pt", "C", "C", "C", "C", "C", "C", "C", "C", "C", "C", "C", "C", "C", "C", "C", "C", "C", "C", "C", "C", "C", "C", "C", "C", "C", "C", "C", "C", "C", "C", "C", "C", "C", "C", "C", "C", "C", "C", "C", "C", "C", "C", "C", "C", "C", "C", "C", "C", "C", "C", "C", "C", "C", "C", "C", "C", "C", "C", "Pt", "Pt", "Pt", "Pt", "Pt", "Pt", "Pt", "Pt", "Pt", "Pt", "Pt", "Pt", "Pt", "Pt", "Pt"], "cartesian_positions_angstrom": [[-0.446, 2.221, -10.811], [2.066, 0.666, -10.809], [2.156, 3.617, -10.809], [2.805, 1.951, -8.538], [0.678, 3.62, -8.536], [0.295, 0.944, -8.535], [-1.258, 3.623, -7.887], [2.535, 1.494, -6.418], [1.209, 3.634, -6.42], [0.022, 1.41, -6.418], [-1.262, 3.629, -6.386], [1.255, 2.18, -5.952], [2.51, 0.025, -5.913], [2.494, 4.341, -5.91], [-1.237, 2.162, -5.912], [1.261, 2.18, -4.367], [2.508, 0.011, -4.359], [-1.246, 2.172, -4.358], [2.507, 4.347, -4.356], [1.247, 0.726, -3.854], [0.003, 2.91, -3.856], [3.774, 0.722, -3.838], [2.524, 2.897, -3.854], [1.259, 0.727, -2.313], [0.0, 2.907, -2.313], [3.777, 0.727, -2.313], [2.518, 2.907, -2.313], [2.518, 1.454, -1.799], [1.259, 3.634, -1.799], [0.0, 1.454, -1.799], [-1.259, 3.634, -1.799], [2.518, 1.454, -0.257], [1.259, 3.634, -0.257], [0.0, 1.454, -0.257], [-1.259, 3.634, -0.257], [-1.259, 2.18, 0.257], [-2.518, 4.361, 0.257], [1.259, 2.18, 0.257], [0.0, 4.361, 0.257], [-1.259, 2.18, 1.799], [-2.518, 4.361, 1.799], [1.259, 2.18, 1.799], [0.0, 4.361, 1.799], [0.0, 2.907, 2.313], [1.259, 0.727, 2.313], [2.518, 2.907, 2.313], [3.777, 0.727, 2.313], [0.009, 2.908, 3.841], [1.27, 0.731, 3.856], [2.527, 2.909, 3.852], [3.784, 0.724, 3.853], [-1.245, 3.64, 4.36], [0.002, 1.454, 4.359], [1.27, 3.625, 4.356], [2.53, 1.456, 4.365], [-1.218, 3.659, 5.915], [1.284, 3.614, 5.911], [-0.007, 1.469, 5.913], [2.539, 1.459, 5.946], [2.538, 4.368, 6.391], [0.068, 4.368, 6.415], [3.77, 2.229, 6.421], [1.256, 2.143, 6.415], [2.528, 4.365, 7.892], [3.111, 0.009, 8.54], [3.49, 2.687, 8.54], [0.981, 1.679, 8.538], [4.23, 1.404, 10.815], [-0.891, 4.366, 10.813], [1.716, 2.957, 10.816], [-2.511, 4.36, 13.028], [2.521, 1.451, 12.998], [0.002, 2.909, 12.997], [0.842, 1.462, 15.175], [-1.675, 2.893, 15.175], [0.842, 4.358, 15.175], [1.682, 2.903, 17.35], [-0.839, 4.355, 17.322], [-0.836, 1.446, 17.353]]}, "structure_relaxed_in_r2scan": {"lattice_angstrom": [[5.035, 0.0, 0.0], [-2.518, 4.361, 0.0], [0.448, 0.769, 30.318]], "species": ["Pt", "Pt", "Pt", "Pt", "Pt", "Pt", "C", "C", "C", "C", "C", "C", "C", "C", "C", "C", "C", "C", "C", "C", "C", "C", "C", "C", "C", "C", "C", "C", "C", "C", "C", "C", "C", "C", "C", "C", "C", "C", "C", "C", "C", "C", "C", "C", "C", "C", "C", "C", "C", "C", "C", "C", "C", "C", "C", "C", "C", "C", "C", "C", "C", "C", "C", "C", "Pt", "Pt", "Pt", "Pt", "Pt", "Pt", "Pt", "Pt", "Pt", "Pt", "Pt", "Pt", "Pt", "Pt", "Pt"], "cartesian_positions_angstrom": [[-0.462, 2.221, -10.826], [2.07, 0.67, -10.822], [2.152, 3.632, -10.824], [2.799, 1.95, -8.546], [0.688, 3.629, -8.541], [0.289, 0.962, -8.543], [-1.261, 3.632, -7.888], [2.541, 1.499, -6.429], [1.203, 3.633, -6.427], [0.025, 1.408, -6.428], [-1.26, 3.633, -6.394], [1.257, 2.18, -5.951], [2.51, 0.026, -5.921], [2.496, 4.342, -5.926], [-1.235, 2.171, -5.923], [1.26, 2.181, -4.372], [2.512, 0.015, -4.362], [-1.245, 2.175, -4.365], [2.506, 4.349, -4.368], [1.25, 0.73, -3.861], [0.006, 2.91, -3.861], [3.777, 0.725, -3.853], [2.519, 2.901, -3.859], [1.259, 0.727, -2.313], [0.0, 2.907, -2.313], [3.777, 0.727, -2.313], [2.518, 2.907, -2.313], [2.518, 1.454, -1.799], [1.259, 3.634, -1.799], [0.0, 1.454, -1.799], [-1.259, 3.634, -1.799], [2.518, 1.454, -0.257], [1.259, 3.634, -0.257], [0.0, 1.454, -0.257], [-1.259, 3.634, -0.257], [-1.259, 2.18, 0.257], [-2.518, 4.361, 0.257], [1.259, 2.18, 0.257], [0.0, 4.361, 0.257], [-1.259, 2.18, 1.799], [-2.518, 4.361, 1.799], [1.259, 2.18, 1.799], [0.0, 4.361, 1.799], [0.0, 2.907, 2.313], [1.259, 0.727, 2.313], [2.518, 2.907, 2.313], [3.777, 0.727, 2.313], [-0.001, 2.908, 3.851], [1.261, 0.73, 3.861], [2.522, 2.906, 3.862], [3.773, 0.724, 3.86], [-1.247, 3.641, 4.366], [-0.012, 1.46, 4.363], [1.259, 3.62, 4.365], [2.52, 1.455, 4.376], [-1.239, 3.654, 5.923], [1.265, 3.609, 5.924], [-0.028, 1.464, 5.922], [2.517, 1.455, 5.954], [2.518, 4.364, 6.39], [0.052, 4.362, 6.427], [3.75, 2.227, 6.427], [1.232, 2.136, 6.427], [2.515, 4.365, 7.884], [3.085, 0.007, 8.54], [3.483, 2.674, 8.541], [0.973, 1.685, 8.544], [4.234, 1.41, 10.823], [-0.897, 4.36, 10.822], [1.703, 2.961, 10.82], [-2.505, 4.366, 13.043], [2.522, 1.457, 12.988], [0.002, 2.924, 12.994], [0.849, 1.496, 15.155], [-1.667, 2.897, 15.161], [0.85, 4.377, 15.158], [1.696, 2.938, 17.329], [-0.83, 4.391, 17.273], [-0.82, 1.472, 17.322]]}}, {"contact_face": "(111)", "contact_strains_percent": [2.5, 2.5], "area_angstrom2": 49.4, "formula": "C164Pt42", "electron_barrier_eV": 4.3, "hole_barrier_eV": 0.99, "interface_energy_J_per_m2": 3.11, "k_mesh": [4, 4, 1], "largest_force_eV_per_angstrom": 0.294, "relaxation_settled": true, "thickest_mixed_layer_angstrom": 0.0, "contact_atoms": 42, "contact_atoms_over_3.6_angstrom_from_the_semiconductors": 24, "structure_from_the_learned_potential": {"lattice_angstrom": [[7.553, 0.0, 0.0], [-3.777, 6.541, 0.0], [-1.369, 1.905, 32.4]], "species": ["Pt", "Pt", "Pt", "Pt", "Pt", "Pt", "Pt", "Pt", "Pt", "Pt", "Pt", "Pt", "Pt", "Pt", "C", "C", "C", "C", "C", "C", "C", "C", "C", "C", "C", "C", "C", "C", "C", "C", "C", "C", "C", "C", "C", "C", "C", "C", "C", "C", "C", "C", "C", "C", "C", "C", "C", "C", "C", "C", "C", "C", "C", "C", "C", "C", "C", "C", "C", "C", "C", "C", "C", "C", "C", "C", "C", "C", "C", "C", "C", "C", "C", "C", "C", "C", "C", "C", "C", "C", "C", "C", "C", "C", "C", "C", "C", "C", "C", "C", "C", "C", "C", "C", "C", "C", "C", "C", "C", "C", "C", "C", "C", "C", "C", "C", "C", "C", "C", "C", "C", "C", "C", "C", "C", "C", "C", "C", "C", "C", "C", "C", "C", "C", "C", "C", "C", "C", "C", "C", "C", "C", "C", "C", "C", "C", "C", "C", "C", "C", "C", "C", "C", "C", "C", "C", "C", "C", "C", "C", "C", "C", "C", "C", "C", "C", "C", "C", "C", "C", "C", "C", "C", "C", "C", "C", "C", "C", "C", "C", "C", "C", "C", "C", "C", "C", "C", "C", "Pt", "Pt", "Pt", "Pt", "Pt", "Pt", "Pt", "Pt", "Pt", "Pt", "Pt", "Pt", "Pt", "Pt", "Pt", "Pt", "Pt", "Pt", "Pt", "Pt", "Pt", "Pt", "Pt", "Pt", "Pt", "Pt", "Pt", "Pt"], "cartesian_positions_angstrom": [[-2.142, 3.988, -12.934], [2.26, 0.219, -12.925], [0.031, 2.12, -12.888], [3.317, 5.91, -12.872], [4.951, 1.178, -12.855], [2.738, 3.036, -12.816], [0.672, 4.931, -12.724], [-1.186, 5.165, -10.634], [0.771, 0.603, -10.604], [3.336, 1.199, -10.583], [5.491, 2.629, -10.559], [3.657, 4.544, -10.546], [0.606, 3.228, -10.532], [1.789, 6.296, -10.436], [2.528, 2.973, -9.937], [-1.247, 5.093, -8.508], [1.213, 0.71, -8.493], [0.044, 2.93, -8.485], [3.731, 0.771, -8.478], [5.082, 2.883, -8.472], [3.778, 5.036, -8.46], [6.257, 0.681, -8.457], [1.274, 5.142, -8.443], [2.523, 2.917, -8.436], [-0.018, 1.451, -8.039], [-0.007, 5.844, -8.023], [-2.522, 5.798, -8.019], [-1.229, 3.638, -8.013], [5.025, 1.443, -7.994], [2.48, 1.45, -7.971], [1.269, 3.664, -7.962], [2.531, 5.799, -7.954], [3.808, 3.612, -7.953], [-0.015, 1.452, -6.432], [-1.246, 3.64, -6.432], [-2.52, 5.809, -6.433], [-0.003, 5.824, -6.428], [5.032, 1.447, -6.417], [1.265, 3.649, -6.408], [2.499, 1.451, -6.417], [3.788, 3.621, -6.406], [2.527, 5.81, -6.397], [2.512, -0.001, -5.917], [-2.511, 4.358, -5.917], [6.292, 2.184, -5.923], [0.004, -0.002, -5.913], [1.247, 2.181, -5.918], [0.004, 4.369, -5.915], [1.258, 6.539, -5.91], [3.772, 2.171, -5.909], [2.526, 4.36, -5.899], [2.515, 0.001, -4.368], [-2.512, 4.359, -4.372], [1.252, 2.18, -4.372], [-1.259, 2.185, -4.373], [-0.0, 0.002, -4.366], [1.257, 6.539, -4.367], [-0.004, 4.368, -4.37], [3.77, 2.176, -4.367], [2.521, 4.362, -4.364], [5.033, 2.906, -3.858], [3.782, 5.086, -3.855], [6.292, 0.731, -3.859], [-0.0, 2.911, -3.858], [-1.262, 5.09, -3.853], [1.257, 0.727, -3.855], [2.512, 2.908, -3.854], [1.257, 5.086, -3.852], [3.776, 0.725, -3.854], [5.036, 2.907, -2.313], [3.777, 5.088, -2.313], [6.294, 0.727, -2.313], [0.0, 2.907, -2.313], [-1.259, 5.088, -2.313], [1.259, 0.727, -2.313], [2.518, 2.907, -2.313], [1.259, 5.088, -2.313], [3.777, 0.727, -2.313], [-1.259, 3.634, -1.799], [-2.518, 5.814, -1.799], [0.0, 1.454, -1.799], [1.259, 3.634, -1.799], [0.0, 5.814, -1.799], [2.518, 1.454, -1.799], [3.777, 3.634, -1.799], [2.518, 5.814, -1.799], [5.036, 1.454, -1.799], [-1.259, 3.634, -0.257], [-2.518, 5.814, -0.257], [0.0, 1.454, -0.257], [1.259, 3.634, -0.257], [0.0, 5.814, -0.257], [2.518, 1.454, -0.257], [3.777, 3.634, -0.257], [2.518, 5.814, -0.257], [5.036, 1.454, -0.257], [0.0, 4.361, 0.257], [-1.259, 6.541, 0.257], [1.259, 2.18, 0.257], [2.518, 4.361, 0.257], [1.259, 6.541, 0.257], [3.777, 2.18, 0.257], [5.036, 4.361, 0.257], [0.0, 0.0, 0.257], [-1.259, 2.18, 0.257], [0.0, 4.361, 1.799], [-1.259, 6.541, 1.799], [1.259, 2.18, 1.799], [2.518, 4.361, 1.799], [1.259, 6.541, 1.799], [3.777, 2.18, 1.799], [5.036, 4.361, 1.799], [0.0, 0.0, 1.799], [-1.259, 2.18, 1.799], [1.259, 5.088, 2.313], [3.777, 0.727, 2.313], [2.518, 2.907, 2.313], [3.777, 5.088, 2.313], [6.294, 0.727, 2.313], [5.036, 2.907, 2.313], [-1.259, 5.088, 2.313], [1.259, 0.727, 2.313], [0.0, 2.907, 2.313], [1.262, 5.084, 3.852], [3.78, 0.734, 3.856], [2.518, 2.908, 3.856], [3.782, 5.085, 3.852], [6.295, 0.724, 3.856], [5.034, 2.909, 3.858], [-1.259, 5.086, 3.855], [1.258, 0.723, 3.857], [-0.003, 2.907, 3.859], [5.041, 1.459, 4.369], [2.515, 1.457, 4.367], [1.255, 3.633, 4.37], [0.004, 5.816, 4.356], [3.774, 3.633, 4.373], [-2.514, 5.81, 4.374], [2.523, 5.805, 4.362], [-1.26, 3.635, 4.368], [0.0, 1.453, 4.364], [0.004, 5.814, 5.896], [2.513, 1.458, 5.909], [5.039, 1.464, 5.912], [1.25, 3.64, 5.92], [2.519, 5.806, 5.904], [-2.517, 5.809, 5.914], [-0.002, 1.448, 5.909], [-1.269, 3.639, 5.916], [3.768, 3.627, 5.928], [5.051, 0.01, 6.387], [2.528, 0.004, 6.4], [1.249, 2.186, 6.413], [5.021, 4.356, 6.43], [3.775, 6.527, 6.408], [-0.013, 4.371, 6.418], [2.504, 4.351, 6.435], [3.774, 2.171, 6.427], [-1.252, 2.188, 6.421], [-1.241, 6.537, 7.95], [5.069, 0.01, 7.944], [1.249, 2.184, 7.966], [3.778, 6.52, 7.957], [5.013, 4.346, 8.011], [-0.021, 4.394, 8.001], [-1.24, 2.196, 8.004], [3.786, 2.155, 8.022], [2.491, 4.339, 8.047], [3.82, 0.679, 8.432], [1.269, 0.716, 8.434], [1.231, 5.135, 8.453], [6.348, 0.743, 8.457], [-1.308, 5.111, 8.463], [0.011, 2.954, 8.477], [3.74, 5.06, 8.479], [5.038, 2.888, 8.505], [2.507, 2.845, 8.498], [1.3, 0.677, 9.93], [0.751, 6.116, 10.383], [-1.713, 5.445, 10.544], [6.898, 0.865, 10.546], [2.458, 2.204, 10.575], [3.276, 4.812, 10.586], [0.119, 3.376, 10.59], [5.046, 2.795, 10.624], [3.046, 0.34, 12.726], [1.374, 4.934, 12.736], [5.619, 1.212, 12.877], [-3.408, 5.943, 12.875], [0.824, 2.115, 12.882], [3.539, 3.165, 12.897], [-1.293, 4.018, 12.902], [4.631, 4.354, 15.111], [-0.23, 5.302, 15.067], [1.4, 0.608, 15.076], [-0.788, 2.451, 15.099], [2.447, 6.194, 15.068], [4.059, 1.546, 15.098], [1.901, 3.434, 15.078], [-1.835, 5.621, 17.311], [4.619, -0.035, 17.326], [2.49, 1.827, 17.31], [0.308, 3.715, 17.291], [-0.244, 0.909, 17.281], [5.169, 2.802, 17.3], [2.977, 4.634, 17.295]]}, "structure_relaxed_in_r2scan": {"lattice_angstrom": [[7.553, 0.0, 0.0], [-3.777, 6.541, 0.0], [-1.22, 1.973, 32.369]], "species": ["Pt", "Pt", "Pt", "Pt", "Pt", "Pt", "Pt", "Pt", "Pt", "Pt", "Pt", "Pt", "Pt", "Pt", "C", "C", "C", "C", "C", "C", "C", "C", "C", "C", "C", "C", "C", "C", "C", "C", "C", "C", "C", "C", "C", "C", "C", "C", "C", "C", "C", "C", "C", "C", "C", "C", "C", "C", "C", "C", "C", "C", "C", "C", "C", "C", "C", "C", "C", "C", "C", "C", "C", "C", "C", "C", "C", "C", "C", "C", "C", "C", "C", "C", "C", "C", "C", "C", "C", "C", "C", "C", "C", "C", "C", "C", "C", "C", "C", "C", "C", "C", "C", "C", "C", "C", "C", "C", "C", "C", "C", "C", "C", "C", "C", "C", "C", "C", "C", "C", "C", "C", "C", "C", "C", "C", "C", "C", "C", "C", "C", "C", "C", "C", "C", "C", "C", "C", "C", "C", "C", "C", "C", "C", "C", "C", "C", "C", "C", "C", "C", "C", "C", "C", "C", "C", "C", "C", "C", "C", "C", "C", "C", "C", "C", "C", "C", "C", "C", "C", "C", "C", "C", "C", "C", "C", "C", "C", "C", "C", "C", "C", "C", "C", "C", "C", "C", "C", "Pt", "Pt", "Pt", "Pt", "Pt", "Pt", "Pt", "Pt", "Pt", "Pt", "Pt", "Pt", "Pt", "Pt", "Pt", "Pt", "Pt", "Pt", "Pt", "Pt", "Pt", "Pt", "Pt", "Pt", "Pt", "Pt", "Pt", "Pt"], "cartesian_positions_angstrom": [[-2.283, 3.98, -12.896], [2.126, 0.21, -12.905], [-0.119, 2.075, -12.888], [3.169, 5.892, -12.85], [4.833, 1.143, -12.862], [2.6, 3.013, -12.827], [0.531, 4.903, -12.792], [-1.145, 5.157, -10.604], [0.757, 0.557, -10.551], [3.317, 1.202, -10.578], [5.487, 2.61, -10.545], [3.672, 4.519, -10.543], [0.626, 3.17, -10.572], [1.686, 6.142, -10.39], [2.531, 2.966, -9.918], [-1.247, 5.094, -8.503], [1.212, 0.704, -8.488], [0.056, 2.93, -8.496], [3.727, 0.775, -8.475], [5.086, 2.883, -8.477], [3.774, 5.032, -8.455], [6.257, 0.685, -8.467], [1.276, 5.159, -8.45], [2.522, 2.92, -8.424], [-0.018, 1.453, -8.04], [-0.009, 5.847, -8.013], [-2.524, 5.793, -8.014], [-1.224, 3.638, -8.018], [5.024, 1.445, -7.994], [2.478, 1.456, -7.973], [1.274, 3.673, -7.972], [2.533, 5.806, -7.941], [3.806, 3.607, -7.954], [-0.02, 1.456, -6.437], [-1.25, 3.643, -6.432], [-2.518, 5.808, -6.431], [-0.005, 5.827, -6.427], [5.035, 1.447, -6.422], [1.267, 3.657, -6.416], [2.495, 1.457, -6.422], [3.79, 3.619, -6.41], [2.532, 5.815, -6.397], [2.51, 0.006, -5.917], [-2.515, 4.358, -5.915], [6.29, 2.189, -5.92], [0.006, 0.003, -5.91], [1.242, 2.188, -5.921], [0.004, 4.37, -5.916], [1.258, 6.542, -5.906], [3.775, 2.17, -5.912], [2.531, 4.364, -5.9], [2.515, 0.003, -4.369], [-2.513, 4.361, -4.37], [1.253, 2.186, -4.371], [-1.258, 2.183, -4.37], [0.004, 0.007, -4.366], [1.259, 6.546, -4.364], [-0.001, 4.367, -4.367], [3.772, 2.177, -4.37], [2.525, 4.358, -4.363], [5.034, 2.907, -3.858], [3.781, 5.092, -3.855], [6.296, 0.73, -3.856], [-0.002, 2.911, -3.856], [-1.26, 5.091, -3.853], [1.258, 0.732, -3.856], [2.517, 2.907, -3.853], [1.263, 5.091, -3.856], [3.775, 0.728, -3.854], [5.036, 2.907, -2.313], [3.777, 5.088, -2.313], [6.294, 0.727, -2.313], [0.0, 2.907, -2.313], [-1.259, 5.088, -2.313], [1.259, 0.727, -2.313], [2.518, 2.907, -2.313], [1.259, 5.088, -2.313], [3.777, 0.727, -2.313], [-1.259, 3.634, -1.799], [-2.518, 5.814, -1.799], [0.0, 1.454, -1.799], [1.259, 3.634, -1.799], [0.0, 5.814, -1.799], [2.518, 1.454, -1.799], [3.777, 3.634, -1.799], [2.518, 5.814, -1.799], [5.036, 1.454, -1.799], [-1.259, 3.634, -0.257], [-2.518, 5.814, -0.257], [0.0, 1.454, -0.257], [1.259, 3.634, -0.257], [0.0, 5.814, -0.257], [2.518, 1.454, -0.257], [3.777, 3.634, -0.257], [2.518, 5.814, -0.257], [5.036, 1.454, -0.257], [0.0, 4.361, 0.257], [-1.259, 6.541, 0.257], [1.259, 2.18, 0.257], [2.518, 4.361, 0.257], [1.259, 6.541, 0.257], [3.777, 2.18, 0.257], [5.036, 4.361, 0.257], [0.0, 0.0, 0.257], [-1.259, 2.18, 0.257], [0.0, 4.361, 1.799], [-1.259, 6.541, 1.799], [1.259, 2.18, 1.799], [2.518, 4.361, 1.799], [1.259, 6.541, 1.799], [3.777, 2.18, 1.799], [5.036, 4.361, 1.799], [0.0, 0.0, 1.799], [-1.259, 2.18, 1.799], [1.259, 5.088, 2.313], [3.777, 0.727, 2.313], [2.518, 2.907, 2.313], [3.777, 5.088, 2.313], [6.294, 0.727, 2.313], [5.036, 2.907, 2.313], [-1.259, 5.088, 2.313], [1.259, 0.727, 2.313], [0.0, 2.907, 2.313], [1.257, 5.089, 3.851], [3.78, 0.734, 3.854], [2.519, 2.906, 3.858], [3.779, 5.087, 3.853], [6.297, 0.726, 3.855], [5.034, 2.909, 3.859], [-1.256, 5.087, 3.855], [1.258, 0.727, 3.855], [-0.003, 2.91, 3.858], [5.042, 1.458, 4.369], [2.516, 1.454, 4.368], [1.257, 3.638, 4.367], [0.003, 5.821, 4.363], [3.772, 3.636, 4.376], [-2.515, 5.813, 4.367], [2.52, 5.808, 4.362], [-1.262, 3.638, 4.377], [-0.0, 1.454, 4.368], [0.012, 5.821, 5.901], [2.52, 1.455, 5.912], [5.047, 1.462, 5.912], [1.251, 3.64, 5.915], [2.52, 5.808, 5.903], [-2.512, 5.808, 5.91], [0.002, 1.454, 5.913], [-1.261, 3.642, 5.926], [3.768, 3.628, 5.935], [5.06, 0.011, 6.399], [2.531, -0.001, 6.405], [1.256, 2.19, 6.419], [5.024, 4.355, 6.438], [3.779, 6.526, 6.41], [-0.006, 4.379, 6.426], [2.5, 4.354, 6.444], [3.782, 2.17, 6.436], [-1.25, 2.192, 6.432], [-1.241, 6.536, 7.948], [5.078, 0.02, 7.946], [1.252, 2.186, 7.966], [3.788, 6.517, 7.957], [5.006, 4.355, 8.02], [-0.019, 4.398, 8.006], [-1.236, 2.199, 8.01], [3.791, 2.149, 8.03], [2.488, 4.34, 8.057], [3.82, 0.673, 8.452], [1.27, 0.721, 8.422], [1.229, 5.147, 8.467], [6.367, 0.748, 8.459], [-1.31, 5.114, 8.476], [0.014, 2.956, 8.486], [3.737, 5.064, 8.5], [5.042, 2.892, 8.505], [2.511, 2.841, 8.505], [1.298, 0.693, 9.909], [0.756, 6.129, 10.371], [-1.709, 5.465, 10.556], [6.91, 0.87, 10.549], [2.446, 2.213, 10.586], [3.276, 4.815, 10.572], [0.12, 3.377, 10.572], [5.037, 2.784, 10.612], [3.04, 0.344, 12.769], [1.373, 4.941, 12.739], [5.625, 1.214, 12.879], [-3.406, 5.949, 12.872], [0.824, 2.127, 12.896], [3.528, 3.164, 12.897], [-1.312, 4.016, 12.885], [4.645, 4.374, 15.098], [-0.21, 5.29, 15.047], [1.409, 0.604, 15.078], [-0.789, 2.446, 15.096], [2.448, 6.189, 15.049], [4.054, 1.551, 15.097], [1.914, 3.432, 15.075], [-1.835, 5.635, 17.302], [4.628, 0.005, 17.3], [2.466, 1.856, 17.293], [0.296, 3.745, 17.278], [-0.242, 0.922, 17.272], [5.158, 2.815, 17.266], [2.981, 4.667, 17.284]]}}], "notes_on_the_results": {"notes": ["the relaxation of cell 1 stopped before it had settled, so those values aren't a fully relaxed interface's"]}, "run_times": ["structure search with the learned potential PET-MAD, 3 runs (79 to 207 atoms): 695 to 1,281 s each on 16 vCPUs (AMD EPYC).", "r²SCAN relaxation in our DFT code, 3 runs (79 to 207 atoms): 126 to 1,022 s each on 16 vCPUs (AMD EPYC, Intel Xeon).", "r²SCAN single point in our DFT code (207 atoms): 476 s on 16 vCPUs (AMD EPYC).", "r²SCAN single point in our DFT code, 2 runs (79 to 206 atoms): 94 to 194 s each on 16 vCPUs (AMD EPYC, Intel Xeon)."]}